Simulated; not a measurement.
{"formula": "Ca5Bi3F", "space_group": "I4/mcm", "property": "infrared spectrum", "method": {"name": "r²SCAN+rVV10, from the harmonic vibrations at Γ and the Born charges, with the response to a field in r²SCAN", "program": "dft", "known_error": "In our tests of r²SCAN on 200 measured infrared and Raman lines of 41 crystals, half of the frequencies were within 1.6% and nine in ten within 7%, soft ones worst, but no intensity was compared with a measurement."}, "notes": ["By symmetry, the optical modes are 3A1g + 2B1g + 4B2g + 6Eg, seen in Raman spectra alone; 5A2u + 8Eu, seen in infrared spectra alone; and 2A1u + 3A2g + 3B1u + B2u, seen in neither.", "Only a few kinds of bond are examined in naming a mode's motion, so it may also stretch others.", "The lines are at their harmonic, transverse frequencies. Stability away from Γ wasn't calculated. Intensities are areas, averaged over directions and for a mole of the formula as it's written. A relative one has the largest as 100, and is null where symmetry forbids the line. Brackets give the direction of the field that is absorbed. Only the main shares of the kinetic energy are given.", "The remaining notes are on the crystal's structure and ground state.", "Without spin–orbit coupling, the gap in r²SCAN+rVV10 of a compound of Pb, Bi or Po can be far wider than the real one, as it is in PbTe and Bi₂Te₃.", "With spin–orbit coupling a gap in r²SCAN+rVV10 is usually too narrow, so it needn't be nearer the real one than the gap without."], "caution": "Some of these results are doubtful; see the notes after them.", "structure": {"cell": {"a": 8.601, "c": 13.937}, "sites": [["Ca", "4c", 0, 0, 0], ["Ca", "16l", 0.1466, 0.6466, 0.1421], ["Bi", "4a", 0, 0, 0.25], ["Bi", "8h", 0.3429, 0.8429, 0], ["F", "4b", 0, 0.5, 0.25]], "relaxed_in": "r²SCAN+rVV10", "starting_structure": "a guess, made by putting other elements into another crystal's structure, and relaxing or resizing it with learned potentials"}, "values": {"infrared_active_lines": 13, "strongest_line_cm-1": 124, "its_intensity_km_per_mol": 1035, "total_intensity_km_per_mol": 3364, "highest_polar_longitudinal_frequency_cm-1": 314, "lines": [{"frequency_cm-1": 38, "symmetry": "Eg", "relative_intensity": null, "raman_active": true, "kinetic_energy": "Bi 85%"}, {"frequency_cm-1": 53, "symmetry": "Eu (⊥ c)", "relative_intensity": 15, "raman_active": false, "kinetic_energy": "Bi 92%"}, {"frequency_cm-1": 56, "symmetry": "Eg", "relative_intensity": null, "raman_active": true, "kinetic_energy": "Bi 90%"}, {"frequency_cm-1": 61, "symmetry": "A2g", "relative_intensity": null, "raman_active": false, "kinetic_energy": "Bi 98%"}, {"frequency_cm-1": 66, "symmetry": "A2u (∥ c)", "relative_intensity": 0, "raman_active": false, "kinetic_energy": "Bi 92%"}, {"frequency_cm-1": 67, "symmetry": "B1u", "relative_intensity": null, "raman_active": false, "kinetic_energy": "Bi 90%"}, {"frequency_cm-1": 68, "symmetry": "B1g", "relative_intensity": null, "raman_active": true, "kinetic_energy": "Bi 90%"}, {"frequency_cm-1": 71, "symmetry": "Eu (⊥ c)", "relative_intensity": 2, "raman_active": false, "kinetic_energy": "Bi 80%, Ca 19%"}, {"frequency_cm-1": 79, "symmetry": "A2g", "relative_intensity": null, "raman_active": false, "kinetic_energy": "Bi 70%, Ca 30%"}, {"frequency_cm-1": 80, "symmetry": "B2g", "relative_intensity": null, "raman_active": true, "kinetic_energy": "Bi 79%, Ca 19%"}, {"frequency_cm-1": 84, "symmetry": "A1u", "relative_intensity": null, "raman_active": false, "kinetic_energy": "Ca 100%"}, {"frequency_cm-1": 93, "symmetry": "A1g", "relative_intensity": null, "raman_active": true, "kinetic_energy": "Bi 96%"}, {"frequency_cm-1": 100, "symmetry": "B2u", "relative_intensity": null, "raman_active": false, "kinetic_energy": "Ca 100%"}, {"frequency_cm-1": 110, "symmetry": "A2g", "relative_intensity": null, "raman_active": false, "kinetic_energy": "Ca 68%, Bi 32%"}, {"frequency_cm-1": 115, "symmetry": "Eg", "relative_intensity": null, "raman_active": true, "kinetic_energy": "Ca 86%"}, {"frequency_cm-1": 116, "symmetry": "Eu (⊥ c)", "relative_intensity": 7, "raman_active": false, "kinetic_energy": "Ca 84%, Bi 15%"}, {"frequency_cm-1": 118, "symmetry": "B1g", "relative_intensity": null, "raman_active": true, "kinetic_energy": "Ca 90%"}, {"frequency_cm-1": 121, "symmetry": "A2u (∥ c)", "relative_intensity": 35, "raman_active": false, "kinetic_energy": "Ca 86%"}, {"frequency_cm-1": 124, "symmetry": "Eu (⊥ c)", "relative_intensity": 100, "raman_active": false, "kinetic_energy": "Ca 72%, Bi 26%"}, {"frequency_cm-1": 133, "symmetry": "Eg", "relative_intensity": null, "raman_active": true, "kinetic_energy": "Ca 96%"}, {"frequency_cm-1": 136, "symmetry": "A2u (∥ c)", "relative_intensity": 19, "raman_active": false, "kinetic_energy": "Ca 85%"}, {"frequency_cm-1": 138, "symmetry": "B1u", "relative_intensity": null, "raman_active": false, "kinetic_energy": "Ca 91%"}, {"frequency_cm-1": 156, "symmetry": "Eu (⊥ c)", "relative_intensity": 0, "raman_active": false, "kinetic_energy": "Ca 83%"}, {"frequency_cm-1": 168, "symmetry": "Eg", "relative_intensity": null, "raman_active": true, "kinetic_energy": "Ca 69%, F 23%"}, {"frequency_cm-1": 171, "symmetry": "B2g", "relative_intensity": null, "raman_active": true, "kinetic_energy": "Ca 72%, Bi 21%"}, {"frequency_cm-1": 183, "symmetry": "Eu (⊥ c)", "relative_intensity": 16, "raman_active": false, "kinetic_energy": "Ca 91%"}, {"frequency_cm-1": 185, "symmetry": "A1u", "relative_intensity": null, "raman_active": false, "kinetic_energy": "Ca 100%"}, {"frequency_cm-1": 187, "symmetry": "A2u (∥ c)", "relative_intensity": 0, "raman_active": false, "kinetic_energy": "Ca 81%"}, {"frequency_cm-1": 196, "symmetry": "A1g", "relative_intensity": null, "raman_active": true, "kinetic_energy": "Ca 97%"}, {"frequency_cm-1": 211, "symmetry": "Eu (⊥ c)", "relative_intensity": 11, "raman_active": false, "kinetic_energy": "Ca 80%, F 19%"}, {"frequency_cm-1": 211, "symmetry": "B2g", "relative_intensity": null, "raman_active": true, "kinetic_energy": "Ca 92%"}, {"frequency_cm-1": 257, "symmetry": "Eg", "relative_intensity": null, "raman_active": true, "kinetic_energy": "F 72%, Ca 28%", "motion": "stretches Ca–F"}, {"frequency_cm-1": 262, "symmetry": "B1u", "relative_intensity": null, "raman_active": false, "kinetic_energy": "Ca 99%"}, {"frequency_cm-1": 262, "symmetry": "Eu (⊥ c)", "relative_intensity": 65, "raman_active": false, "kinetic_energy": "F 61%, Ca 39%", "motion": "stretches Ca–F"}, {"frequency_cm-1": 266, "symmetry": "A1g", "relative_intensity": null, "raman_active": true, "kinetic_energy": "Ca 99%"}, {"frequency_cm-1": 292, "symmetry": "A2u (∥ c)", "relative_intensity": 56, "raman_active": false, "kinetic_energy": "F 82%, Ca 18%", "motion": "stretches Ca–F"}, {"frequency_cm-1": 295, "symmetry": "B2g", "relative_intensity": null, "raman_active": true, "kinetic_energy": "F 82%, Ca 18%", "motion": "stretches Ca–F"}]}, "ground_state": {"method": "r²SCAN+rVV10", "program": "dft", "energy_above_hull_meV_per_atom": 0, "magnetic_order": "none"}, "notes_on_the_results": {"notes": ["The Born charges, as means over directions and each element's atoms, are 2.37 for Ca, −3.16 for Bi and −2.35 for F.", "Spin–orbit coupling closes the gap in r²SCAN+rVV10, so these values, which leave it out, may be far off."]}, "run_times": {"this_property": ["r²SCAN+rVV10 finite-difference Γ-point phonons with their ground state (18 atoms, 75 k-points): 5.4 min on 16 vCPUs (Intel Xeon).", "r²SCAN DFPT permittivity and Born charges with their ground state (18 atoms, 75 k-points, further k-points of its own for the field's response): 96 s on 16 vCPUs (AMD EPYC).", "Together these used 1.9 vCPU-hours."]}}